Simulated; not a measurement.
{"formula": "Cu2InVS4", "space_group": "Ama2", "property": "electric field gradients and quadrupole couplings", "method": {"name": "r²SCAN", "program": "dft", "known_error": "In our tests on 74 crystals, 83 quadrupole couplings of various elements lay typically 10% from the measured ones, and within 25% four times in five, though small ones can be far off."}, "notes": ["The gradients are for atoms at rest. Vzz is the tensor's principal value of largest size. A coupling is the size of eQVzz/h, for the isotope's tabulated quadrupole moment Q (Stone, IAEA, INDC(NDS)-0833, 2021). A site's number counts its element's sites in the structure's order.", "Spin–orbit coupling is left out, which can move the gradients at and beside In. In our tests it moved some heavy elements' by next to nothing, and Bi's in Bi₂Se₃ by over half.", "The remaining notes are on the crystal's structure and ground state.", "r²SCAN puts Cu's and Ag's filled d levels too high, so such a compound's gap is typically 0.6 to 1.1 eV too narrow, and can close."], "caution": "Some of these results are doubtful; see the notes after them.", "structure": {"cell": {"a": 7.333, "b": 18.231, "c": 5.378}, "sites": [["Cu", "4a", 0, 0, 0], ["Cu", "4b", 0.25, 0.1075, 0.4869], ["In", "4b", 0.25, 0.316, 0.3644], ["V", "4b", 0.25, 0.1075, 0.9862], ["S", "4b", 0.25, 0.0081, 0.749], ["S", "4b", 0.25, 0.2039, 0.7567], ["S", "8c", 0.006, 0.1066, 0.2208]], "relaxed_in": "r²SCAN", "starting_structure": "a calculated one from the Open Quantum Materials Database"}, "values": {"sites": {"Cu1": {"Vzz_1e21_V_per_m2": -1.7, "asymmetry": 0.9, "Vzz_axis": "at 43° to its shortest bond (to S)", "isotope": "63Cu", "quadrupole_coupling_size_MHz": 9.04, "highest_NQR_line_MHz": 5.1}, "Cu2": {"Vzz_1e21_V_per_m2": -1.78, "asymmetry": 0.02, "Vzz_axis": "at 32° to its shortest bond (to S)", "isotope": "63Cu", "quadrupole_coupling_size_MHz": 9.44, "highest_NQR_line_MHz": 4.72}, "In": {"Vzz_1e21_V_per_m2": -4.03, "asymmetry": 0.11, "isotope": "115In", "quadrupole_coupling_size_MHz": 75.3, "highest_NQR_line_MHz": 12.5}, "V": {"Vzz_1e21_V_per_m2": -0.64, "asymmetry": 0.43, "isotope": "51V", "quadrupole_coupling_size_MHz": 0.808, "highest_NQR_line_MHz": 0.17}, "S1": {"Vzz_1e21_V_per_m2": 1.35, "asymmetry": 0.94, "isotope": "33S", "quadrupole_coupling_size_MHz": 2.27, "highest_NQR_line_MHz": 1.29}, "S2": {"Vzz_1e21_V_per_m2": 2.88, "asymmetry": 0.87, "isotope": "33S", "quadrupole_coupling_size_MHz": 4.83, "highest_NQR_line_MHz": 2.7}, "S3": {"Vzz_1e21_V_per_m2": 3.5, "asymmetry": 0.55, "isotope": "33S", "quadrupole_coupling_size_MHz": 5.88, "highest_NQR_line_MHz": 3.08}}}, "ground_state": {"method": "r²SCAN", "program": "dft", "energy_above_hull_meV_per_atom": 113, "magnetic_order": "none"}, "notes_on_the_results": {"notes": ["By Löwdin's projections, Cu1's d orbitals hold 9.69 electrons, and dxy + dx²−y² − (dxz + dyz)/2 − dz² is +0.02, with z along the axis of Vzz; Cu2's d orbitals hold 9.69 electrons, and dxy + dx²−y² − (dxz + dyz)/2 − dz² is +0.03, with z along the axis of Vzz. These counts move charge from anions to cations, so they compare only between sites with like neighbours, and to about 0.03 electron. A positive imbalance makes Vzz more positive, but uneven p orbitals, which aren't counted, often outweigh it.", "Where the asymmetry is near 1, Vzz's sign and axis say little."]}, "run_times": {"this_property": ["r²SCAN single point with electric field gradients (16 atoms, 135 k-points): 54 s on 4 vCPUs (AMD EPYC).", "r²SCAN single point (16 atoms, 135 k-points): 73 s on 4 vCPUs (AMD EPYC).", "Together these used 8.5 vCPU-minutes."]}}